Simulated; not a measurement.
{"series": "On surfaces of Al₂O₃ that end in a halide, Hacac hands one acac to a metal atom, and leaves with one of the surface's halogen atoms", "what_changes": "the face or the site", "about": "These values are gathered from the members' own records, and the series may have further members that aren't given here. A pair of members is compared in the methods that have both. The methods disagree on it if two put it in opposite orders, each by more than any stated margin, and it's otherwise too close to tell if one is within that margin. Signs are counted likewise. A percentage is null where the mean size is within the margin. Agreement between methods doesn't show that they're right.", "quantities": [{"quantity": "the barrier from the lowest earlier minimum on the surface to the saddle, in eV", "methods_and_checks": ["A model of a step in thermal atomic layer etching. Materials and reagents are varied systematically, so this pair needn't be a known or workable etch. A star marks what is bound to the surface. Each gas is the one written molecule, though some would condense or form dimers, as those of Al and Ga do strongly. Plane-wave PAW DFT on slabs in the DFT code, with no zero-point terms. A learned potential proposed the structures, r²SCAN+rVV10 converged them, and any other method is a single point on those. This sort missed our check against the temperatures at which chlorosilanes begin to exchange Cl for F on fluoride powders, which tests only an order. Over 14 cases, the path's highest point over the free reagent in r²SCAN+rVV10 put 16 of 22 like pairs (73%) in the measured order, where the mark was 75% and chance gives 50%. No other reagent or sort of surface was tested. Si(CH₃)₄, which doesn't react, lay above SiCl₄ on 5 of the 5 fluorides that have both values, where the mark was 5 of 6. No single step's measured barrier was found. RPBE has no dispersion term, so can put a state that dispersion binds, as it does a large adsorbed molecule, far too high. The methods' agreement is therefore also counted without it. A search with twice the effort and another seed led DFT to a highest saddle or a product over 0.1 eV lower in 8 of 28 repeated cases (by up to 1.19 eV), and to another sort of outcome in 3. On bare oxides alone, it found a lower one in 4 of 7. "], "members": [{"member": "amorphous Al₂O₃ with 7.2 F per nm²", "note": "F* + Hacac → acac* + HF. acac is acetylacetonate. H goes to a terminal F of the same Al atom. The path starts after a move of one of the surface's F, whose barrier is unknown. No path was converged up to one of its minima, so a higher saddle may lie there. It's on the prepared surface, which can rebuild to a lower form. Its own record lists a doubt. It counts from the gas bound at another site.", "r²SCAN+rVV10": 1.28, "HSE06-D3(BJ)": 1.34, "rev-vdW-DF2": 1.29, "RPBE": 1.39, "ωB97M-V": 1.34}, {"member": "fluorinated α-Al₂O₃(0001), with 10.2 F per nm²", "note": "F* + Hacac → acac* + HF. acac is acetylacetonate. H goes to a terminal F of the same Al atom. It's on the prepared surface, which can rebuild to a lower form. Its own record lists a doubt.", "r²SCAN+rVV10": 0.75, "HSE06-D3(BJ)": 0.79, "rev-vdW-DF2": 0.73, "RPBE": 0.87, "ωB97M-V": 0.8}, {"member": "fluorinated α-Al₂O₃(0001), with 15.3 F per nm²", "note": "F* + Hacac → acac* + HF. acac is acetylacetonate. H goes to a bridging F that isn't bonded to that Al atom. The path also pulls the metal atom from its site. In r²SCAN+rVV10 this path's own products lie 1.0 eV above the saddle. No path was converged up to one of its minima, so a higher saddle may lie there. In r²SCAN+rVV10 another proposed path, which wasn't followed, has a saddle 1.1 eV lower. Its path's highest saddle is another motion's."}], "agreement": {"margin": 0.03, "all methods but RPBE": {"on_each_member's_sign": {"agree": 2, "disagree": 0}, "on_each_pair's_order": {"agree": 1, "disagree": 0}}, "all methods": {"on_each_member's_sign": {"agree": 2, "disagree": 0}, "on_each_pair's_order": {"agree": 1, "disagree": 0}}, "HSE06-D3(BJ) against r²SCAN+rVV10": {"on_each_member's_sign": {"agree": 2, "disagree": 0}, "on_each_pair's_order": {"agree": 1, "disagree": 0}, "mean_difference": 0.05, "mean_absolute_difference_as_percent_of_the_mean_size": 4.9, "mean_absolute_difference_in_changes_between_members_as_percent_of_their_mean_size": 3.8}, "rev-vdW-DF2 against r²SCAN+rVV10": {"on_each_member's_sign": {"agree": 2, "disagree": 0}, "on_each_pair's_order": {"agree": 1, "disagree": 0}, "mean_difference": -0.005, "mean_absolute_difference_as_percent_of_the_mean_size": 1.5, "mean_absolute_difference_in_changes_between_members_as_percent_of_their_mean_size": 5.7}, "ωB97M-V against r²SCAN+rVV10": {"on_each_member's_sign": {"agree": 2, "disagree": 0}, "on_each_pair's_order": {"agree": 1, "disagree": 0}, "mean_difference": 0.055, "mean_absolute_difference_as_percent_of_the_mean_size": 5.4, "mean_absolute_difference_in_changes_between_members_as_percent_of_their_mean_size": 1.9}, "RPBE against r²SCAN+rVV10": {"on_each_member's_sign": {"agree": 2, "disagree": 0}, "on_each_pair's_order": {"agree": 1, "disagree": 0}, "mean_difference": 0.115, "mean_absolute_difference_as_percent_of_the_mean_size": 11.3, "mean_absolute_difference_in_changes_between_members_as_percent_of_their_mean_size": 1.9}}}, {"quantity": "the largest rise on the whole way from the reactants to the products, any desorption included, in eV", "methods_and_checks": ["A model of a step in thermal atomic layer etching. Materials and reagents are varied systematically, so this pair needn't be a known or workable etch. A star marks what is bound to the surface. Each gas is the one written molecule, though some would condense or form dimers, as those of Al and Ga do strongly. Plane-wave PAW DFT on slabs in the DFT code, with no zero-point terms. A learned potential proposed the structures, r²SCAN+rVV10 converged them, and any other method is a single point on those. This sort missed our check against the temperatures at which chlorosilanes begin to exchange Cl for F on fluoride powders, which tests only an order. Over 14 cases, the path's highest point over the free reagent in r²SCAN+rVV10 put 16 of 22 like pairs (73%) in the measured order, where the mark was 75% and chance gives 50%. No other reagent or sort of surface was tested. Si(CH₃)₄, which doesn't react, lay above SiCl₄ on 5 of the 5 fluorides that have both values, where the mark was 5 of 6. No single step's measured barrier was found. RPBE has no dispersion term, so can put a state that dispersion binds, as it does a large adsorbed molecule, far too high. The methods' agreement is therefore also counted without it. A search with twice the effort and another seed led DFT to a highest saddle or a product over 0.1 eV lower in 8 of 28 repeated cases (by up to 1.19 eV), and to another sort of outcome in 3. On bare oxides alone, it found a lower one in 4 of 7. "], "members": [{"member": "amorphous Al₂O₃ with 7.2 F per nm²", "note": "F* + Hacac → acac* + HF. acac is acetylacetonate. H goes to a terminal F of the same Al atom. The path starts after a move of one of the surface's F, whose barrier is unknown. No path was converged up to one of its minima, so a higher saddle may lie there. It's on the prepared surface, which can rebuild to a lower form. Its own record lists a doubt. It counts from the gas bound at another site.", "r²SCAN+rVV10": 1.28, "HSE06-D3(BJ)": 1.34, "rev-vdW-DF2": 1.29, "RPBE": 1.39, "ωB97M-V": 1.34}, {"member": "fluorinated α-Al₂O₃(0001), with 10.2 F per nm²", "note": "F* + Hacac → acac* + HF. acac is acetylacetonate. H goes to a terminal F of the same Al atom. It's on the prepared surface, which can rebuild to a lower form. Its own record lists a doubt.", "r²SCAN+rVV10": 0.75, "HSE06-D3(BJ)": 0.79, "rev-vdW-DF2": 0.73, "RPBE": 0.87, "ωB97M-V": 0.8}, {"member": "fluorinated α-Al₂O₃(0001), with 15.3 F per nm²", "note": "F* + Hacac → acac* + HF. acac is acetylacetonate. H goes to a bridging F that isn't bonded to that Al atom. The path also pulls the metal atom from its site. In r²SCAN+rVV10 this path's own products lie 1.0 eV above the saddle. No path was converged up to one of its minima, so a higher saddle may lie there. In r²SCAN+rVV10 another proposed path, which wasn't followed, has a saddle 1.1 eV lower. Its path ends far above the lowest product."}], "agreement": {"margin": 0.03, "all methods but RPBE": {"on_each_member's_sign": {"agree": 2, "disagree": 0}, "on_each_pair's_order": {"agree": 1, "disagree": 0}}, "all methods": {"on_each_member's_sign": {"agree": 2, "disagree": 0}, "on_each_pair's_order": {"agree": 1, "disagree": 0}}, "HSE06-D3(BJ) against r²SCAN+rVV10": {"on_each_member's_sign": {"agree": 2, "disagree": 0}, "on_each_pair's_order": {"agree": 1, "disagree": 0}, "mean_difference": 0.05, "mean_absolute_difference_as_percent_of_the_mean_size": 4.9, "mean_absolute_difference_in_changes_between_members_as_percent_of_their_mean_size": 3.8}, "rev-vdW-DF2 against r²SCAN+rVV10": {"on_each_member's_sign": {"agree": 2, "disagree": 0}, "on_each_pair's_order": {"agree": 1, "disagree": 0}, "mean_difference": -0.005, "mean_absolute_difference_as_percent_of_the_mean_size": 1.5, "mean_absolute_difference_in_changes_between_members_as_percent_of_their_mean_size": 5.7}, "ωB97M-V against r²SCAN+rVV10": {"on_each_member's_sign": {"agree": 2, "disagree": 0}, "on_each_pair's_order": {"agree": 1, "disagree": 0}, "mean_difference": 0.055, "mean_absolute_difference_as_percent_of_the_mean_size": 5.4, "mean_absolute_difference_in_changes_between_members_as_percent_of_their_mean_size": 1.9}, "RPBE against r²SCAN+rVV10": {"on_each_member's_sign": {"agree": 2, "disagree": 0}, "on_each_pair's_order": {"agree": 1, "disagree": 0}, "mean_difference": 0.115, "mean_absolute_difference_as_percent_of_the_mean_size": 11.3, "mean_absolute_difference_in_changes_between_members_as_percent_of_their_mean_size": 1.9}}}, {"quantity": "the saddle's energy from the gas, in eV", "methods_and_checks": ["A model of a step in thermal atomic layer etching. Materials and reagents are varied systematically, so this pair needn't be a known or workable etch. A star marks what is bound to the surface. Each gas is the one written molecule, though some would condense or form dimers, as those of Al and Ga do strongly. Plane-wave PAW DFT on slabs in the DFT code, with no zero-point terms. A learned potential proposed the structures, r²SCAN+rVV10 converged them, and any other method is a single point on those. This sort missed our check against the temperatures at which chlorosilanes begin to exchange Cl for F on fluoride powders, which tests only an order. Over 14 cases, the path's highest point over the free reagent in r²SCAN+rVV10 put 16 of 22 like pairs (73%) in the measured order, where the mark was 75% and chance gives 50%. No other reagent or sort of surface was tested. Si(CH₃)₄, which doesn't react, lay above SiCl₄ on 5 of the 5 fluorides that have both values, where the mark was 5 of 6. No single step's measured barrier was found. RPBE has no dispersion term, so can put a state that dispersion binds, as it does a large adsorbed molecule, far too high. The methods' agreement is therefore also counted without it. A search with twice the effort and another seed led DFT to a highest saddle or a product over 0.1 eV lower in 8 of 28 repeated cases (by up to 1.19 eV), and to another sort of outcome in 3. On bare oxides alone, it found a lower one in 4 of 7. "], "members": [{"member": "amorphous Al₂O₃ with 7.2 F per nm²", "note": "F* + Hacac → acac* + HF. acac is acetylacetonate. H goes to a terminal F of the same Al atom. The path starts after a move of one of the surface's F, whose barrier is unknown. No path was converged up to one of its minima, so a higher saddle may lie there. It's on the prepared surface, which can rebuild to a lower form. Its own record lists a doubt.", "r²SCAN+rVV10": -0.47, "HSE06-D3(BJ)": -0.37, "rev-vdW-DF2": -0.3, "RPBE": 0.49, "ωB97M-V": -0.42}, {"member": "fluorinated α-Al₂O₃(0001), with 10.2 F per nm²", "note": "F* + Hacac → acac* + HF. acac is acetylacetonate. H goes to a terminal F of the same Al atom. It's on the prepared surface, which can rebuild to a lower form. Its own record lists a doubt.", "r²SCAN+rVV10": -1.15, "HSE06-D3(BJ)": -1.01, "rev-vdW-DF2": -0.86, "RPBE": 0.37, "ωB97M-V": -1.12}, {"member": "fluorinated α-Al₂O₃(0001), with 15.3 F per nm²", "note": "F* + Hacac → acac* + HF. acac is acetylacetonate. H goes to a bridging F that isn't bonded to that Al atom. The path also pulls the metal atom from its site. In r²SCAN+rVV10 this path's own products lie 1.0 eV above the saddle. No path was converged up to one of its minima, so a higher saddle may lie there. In r²SCAN+rVV10 another proposed path, which wasn't followed, has a saddle 1.1 eV lower. Its path's highest saddle is another motion's."}], "agreement": {"margin": 0.03, "all methods but RPBE": {"on_each_member's_sign": {"agree": 2, "disagree": 0}, "on_each_pair's_order": {"agree": 1, "disagree": 0}}, "all methods": {"on_each_member's_sign": {"agree": 0, "disagree": 2}, "on_each_pair's_order": {"agree": 1, "disagree": 0}}, "HSE06-D3(BJ) against r²SCAN+rVV10": {"on_each_member's_sign": {"agree": 2, "disagree": 0}, "on_each_pair's_order": {"agree": 1, "disagree": 0}, "mean_difference": 0.12, "mean_absolute_difference_as_percent_of_the_mean_size": 14.8, "mean_absolute_difference_in_changes_between_members_as_percent_of_their_mean_size": 5.9}, "rev-vdW-DF2 against r²SCAN+rVV10": {"on_each_member's_sign": {"agree": 2, "disagree": 0}, "on_each_pair's_order": {"agree": 1, "disagree": 0}, "mean_difference": 0.23, "mean_absolute_difference_as_percent_of_the_mean_size": 28.4, "mean_absolute_difference_in_changes_between_members_as_percent_of_their_mean_size": 17.6}, "ωB97M-V against r²SCAN+rVV10": {"on_each_member's_sign": {"agree": 2, "disagree": 0}, "on_each_pair's_order": {"agree": 1, "disagree": 0}, "mean_difference": 0.04, "mean_absolute_difference_as_percent_of_the_mean_size": 4.9, "mean_absolute_difference_in_changes_between_members_as_percent_of_their_mean_size": 2.9}, "RPBE against r²SCAN+rVV10": {"on_each_member's_sign": {"agree": 0, "disagree": 2}, "on_each_pair's_order": {"agree": 1, "disagree": 0}, "mean_difference": 1.24, "mean_absolute_difference_as_percent_of_the_mean_size": 153.1, "mean_absolute_difference_in_changes_between_members_as_percent_of_their_mean_size": 82.4}}}, {"quantity": "the adsorption energy, in eV", "methods_and_checks": ["A model of a step in thermal atomic layer etching. Materials and reagents are varied systematically, so this pair needn't be a known or workable etch. A star marks what is bound to the surface. Each gas is the one written molecule, though some would condense or form dimers, as those of Al and Ga do strongly. Plane-wave PAW DFT on slabs in the DFT code, with no zero-point terms. A learned potential proposed the structures, r²SCAN+rVV10 converged them, and any other method is a single point on those. This sort missed our check against the temperatures at which chlorosilanes begin to exchange Cl for F on fluoride powders, which tests only an order. Over 14 cases, the path's highest point over the free reagent in r²SCAN+rVV10 put 16 of 22 like pairs (73%) in the measured order, where the mark was 75% and chance gives 50%. No other reagent or sort of surface was tested. Si(CH₃)₄, which doesn't react, lay above SiCl₄ on 5 of the 5 fluorides that have both values, where the mark was 5 of 6. No single step's measured barrier was found. RPBE has no dispersion term, so can put a state that dispersion binds, as it does a large adsorbed molecule, far too high. The methods' agreement is therefore also counted without it. A search with twice the effort and another seed led DFT to a highest saddle or a product over 0.1 eV lower in 8 of 28 repeated cases (by up to 1.19 eV), and to another sort of outcome in 3. On bare oxides alone, it found a lower one in 4 of 7. "], "members": [{"member": "amorphous Al₂O₃ with 7.2 F per nm²", "note": "F* + Hacac → acac* + HF. acac is acetylacetonate. It's on the prepared surface, which can rebuild to a lower form. Its own record lists a doubt.", "r²SCAN+rVV10": -1.75, "HSE06-D3(BJ)": -1.71, "rev-vdW-DF2": -1.58, "RPBE": -0.91, "ωB97M-V": -1.76}, {"member": "fluorinated α-Al₂O₃(0001), with 10.2 F per nm²", "note": "F* + Hacac → acac* + HF. acac is acetylacetonate. It's on the prepared surface, which can rebuild to a lower form. Its own record lists a doubt.", "r²SCAN+rVV10": -1.91, "HSE06-D3(BJ)": -1.8, "rev-vdW-DF2": -1.59, "RPBE": -0.51, "ωB97M-V": -1.92}, {"member": "fluorinated α-Al₂O₃(0001), with 15.3 F per nm²", "note": "F* + Hacac → acac* + HF. acac is acetylacetonate. Its own record lists a doubt.", "r²SCAN+rVV10": -0.48, "HSE06-D3(BJ)": -0.51, "rev-vdW-DF2": -0.39, "RPBE": 0.29, "ωB97M-V": -0.5}], "agreement": {"margin": 0.03, "all methods but RPBE": {"on_each_member's_sign": {"agree": 3, "disagree": 0}, "on_each_pair's_order": {"agree": 2, "disagree": 0, "too_close_to_tell": 1}}, "all methods": {"on_each_member's_sign": {"agree": 2, "disagree": 1}, "on_each_pair's_order": {"agree": 2, "disagree": 1}}, "HSE06-D3(BJ) against r²SCAN+rVV10": {"on_each_member's_sign": {"agree": 3, "disagree": 0}, "on_each_pair's_order": {"agree": 3, "disagree": 0}, "mean_difference": 0.04, "mean_absolute_difference_as_percent_of_the_mean_size": 4.3, "mean_absolute_difference_in_changes_between_members_as_percent_of_their_mean_size": 9.8}, "rev-vdW-DF2 against r²SCAN+rVV10": {"on_each_member's_sign": {"agree": 3, "disagree": 0}, "on_each_pair's_order": {"agree": 2, "disagree": 0, "too_close_to_tell": 1}, "mean_difference": 0.193, "mean_absolute_difference_as_percent_of_the_mean_size": 14.0, "mean_absolute_difference_in_changes_between_members_as_percent_of_their_mean_size": 16.1}, "ωB97M-V against r²SCAN+rVV10": {"on_each_member's_sign": {"agree": 3, "disagree": 0}, "on_each_pair's_order": {"agree": 3, "disagree": 0}, "mean_difference": -0.0133, "mean_absolute_difference_as_percent_of_the_mean_size": 1.0, "mean_absolute_difference_in_changes_between_members_as_percent_of_their_mean_size": 0.7}, "RPBE against r²SCAN+rVV10": {"on_each_member's_sign": {"agree": 2, "disagree": 1}, "on_each_pair's_order": {"agree": 2, "disagree": 1}, "mean_difference": 1.0, "mean_absolute_difference_as_percent_of_the_mean_size": 72.7, "mean_absolute_difference_in_changes_between_members_as_percent_of_their_mean_size": 44.1}}}, {"quantity": "the reaction energy, in eV", "methods_and_checks": ["A model of a step in thermal atomic layer etching. Materials and reagents are varied systematically, so this pair needn't be a known or workable etch. A star marks what is bound to the surface. Each gas is the one written molecule, though some would condense or form dimers, as those of Al and Ga do strongly. Plane-wave PAW DFT on slabs in the DFT code, with no zero-point terms. A learned potential proposed the structures, r²SCAN+rVV10 converged them, and any other method is a single point on those. This sort missed our check against the temperatures at which chlorosilanes begin to exchange Cl for F on fluoride powders, which tests only an order. Over 14 cases, the path's highest point over the free reagent in r²SCAN+rVV10 put 16 of 22 like pairs (73%) in the measured order, where the mark was 75% and chance gives 50%. No other reagent or sort of surface was tested. Si(CH₃)₄, which doesn't react, lay above SiCl₄ on 5 of the 5 fluorides that have both values, where the mark was 5 of 6. No single step's measured barrier was found. RPBE has no dispersion term, so can put a state that dispersion binds, as it does a large adsorbed molecule, far too high. The methods' agreement is therefore also counted without it. A search with twice the effort and another seed led DFT to a highest saddle or a product over 0.1 eV lower in 8 of 28 repeated cases (by up to 1.19 eV), and to another sort of outcome in 3. On bare oxides alone, it found a lower one in 4 of 7. "], "members": [{"member": "amorphous Al₂O₃ with 7.2 F per nm²", "note": "F* + Hacac → acac* + HF. acac is acetylacetonate. It's on the prepared surface, which can rebuild to a lower form. The surface after is in the lowest form that was found with the ligand on that atom, and not the path's own. In that form the metal atom has moved by 2.8 Å, and the value includes that. Its own record lists a doubt.", "r²SCAN+rVV10": -0.96, "rev-vdW-DF2": -0.97, "RPBE": -0.52, "HSE06-D3(BJ)": -0.98, "ωB97M-V": -1.16}, {"member": "fluorinated α-Al₂O₃(0001), with 10.2 F per nm²", "note": "F* + Hacac → acac* + HF. acac is acetylacetonate. It's on the prepared surface, which can rebuild to a lower form. Its own record lists a doubt.", "r²SCAN+rVV10": -1.23, "HSE06-D3(BJ)": -1.29, "rev-vdW-DF2": -1.05, "RPBE": -0.38, "ωB97M-V": -1.34}, {"member": "fluorinated α-Al₂O₃(0001), with 15.3 F per nm²", "note": "F* + Hacac → acac* + HF. acac is acetylacetonate. The surface after is in the lowest form that was found with the ligand on that atom, and not the path's own. Its own record lists a doubt.", "r²SCAN+rVV10": 1.21, "rev-vdW-DF2": 1.19, "RPBE": 1.79, "HSE06-D3(BJ)": 1.0, "ωB97M-V": 0.94}], "agreement": {"margin": 0.03, "all methods but RPBE": {"on_each_member's_sign": {"agree": 3, "disagree": 0}, "on_each_pair's_order": {"agree": 3, "disagree": 0}}, "all methods": {"on_each_member's_sign": {"agree": 3, "disagree": 0}, "on_each_pair's_order": {"agree": 2, "disagree": 1}}, "rev-vdW-DF2 against r²SCAN+rVV10": {"on_each_member's_sign": {"agree": 3, "disagree": 0}, "on_each_pair's_order": {"agree": 3, "disagree": 0}, "mean_difference": 0.05, "mean_absolute_difference_as_percent_of_the_mean_size": 6.2, "mean_absolute_difference_in_changes_between_members_as_percent_of_their_mean_size": 8.2}, "HSE06-D3(BJ) against r²SCAN+rVV10": {"on_each_member's_sign": {"agree": 3, "disagree": 0}, "on_each_pair's_order": {"agree": 3, "disagree": 0}, "mean_difference": -0.0967, "mean_absolute_difference_as_percent_of_the_mean_size": 8.5, "mean_absolute_difference_in_changes_between_members_as_percent_of_their_mean_size": 7.8}, "ωB97M-V against r²SCAN+rVV10": {"on_each_member's_sign": {"agree": 3, "disagree": 0}, "on_each_pair's_order": {"agree": 3, "disagree": 0}, "mean_difference": -0.193, "mean_absolute_difference_as_percent_of_the_mean_size": 17.1, "mean_absolute_difference_in_changes_between_members_as_percent_of_their_mean_size": 6.6}, "RPBE against r²SCAN+rVV10": {"on_each_member's_sign": {"agree": 3, "disagree": 0}, "on_each_pair's_order": {"agree": 2, "disagree": 1}, "mean_difference": 0.623, "mean_absolute_difference_as_percent_of_the_mean_size": 55.0, "mean_absolute_difference_in_changes_between_members_as_percent_of_their_mean_size": 16.8}}}]}